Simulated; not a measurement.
{"formula": "Mg2ZrSn", "space_group": "P4/mmm", "property": "Bader charges", "method": {"name": "r²SCAN, with Bader's analysis of the density", "program": "our DFT code", "known_error": "In our tests on over 100 crystals, our DFT code's and VASP's mean charges of an element differed by 0.01 e in the median, and by about 0.3 e at most, in perchlorates, where our DFT code's match a calculation with all the electrons."}, "notes": ["A Bader charge is not an oxidation state: in a salt it's usually smaller, and in an alloy it also counts how the atoms share the space.", "Our own script averages the atoms' charges, and gives any maximum of the density on a bond between two like atoms of a non-metal or metalloid to those atoms.", "Electrons between the atoms, as in an electride, count as an atom's unless the density has a maximum there.", "The values leave out spin–orbit coupling."], "caution": "The crystal's structure or ground state is in some doubt; see the notes after the results.", "structure": {"cell": {"a": 4.339, "c": 4.51}, "sites": [["Mg", "2e", 0, 0.5, 0.5], ["Zr", "1a", 0, 0, 0], ["Sn", "1c", 0.5, 0.5, 0]], "relaxed_in": "r²SCAN", "starting_structure": "a calculated one from the Alexandria database"}, "values": {"mean_charges_e": {"Mg": 1.34, "Zr": -0.32, "Sn": -2.35}, "mean_basin_volumes_Å3": {"Mg": 7.9, "Zr": 29.2, "Sn": 39.9}}, "ground_state": {"method": "r²SCAN", "program": "our DFT code", "energy_above_hull_meV_per_atom": 18, "magnetic_order": "antiferromagnetic", "kind_of_order_is_decided_in_this_method": false}, "notes_on_the_results": {"notes": ["The remaining notes are on the crystal's structure and ground state.", "The magnetic order is undecided, since the lowest states are too close to rank with confidence. Only some starts reach its moments, and DFT often gives such a metal moments that the real one lacks, so this one's may not be real."]}, "run_times": {"this_property": ["Our DFT code, r²SCAN single point with Bader charges (8 atoms, 1,458 k-points, spin-polarised): 67 s on 16 vCPUs (AMD EPYC)."]}}